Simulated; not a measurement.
{"formula": "RbNaInI6", "space_group": "P1", "property": "orbital make-up of the electronic states", "method": {"name": "r²SCAN+rVV10, with Löwdin's projections of the states", "program": "our DFT code", "known_error": "In our tests on 61 crystals, our DFT code and VASP agreed within 0.05 eV on a centre and 1 point on a share nine times in ten, but another choice of orbitals often changes a share by 10 to 60% of itself, and typically moves a centre by 0.1 eV, or by 0.3 for an early metal's d and 0.7 for a metal's p."}, "notes": ["Our DFT code projects the states on free atoms' orbitals, made orthogonal by Löwdin's method, and our own script averages over energy, so counts and shares are approximate.", "A shell's centre is the mean energy of the middle 80% of its filled states, over all its element's atoms, and its marks are the means around their 10% and 90% points. Its count includes its share of the bonds, so a formally empty shell has one too.", "Energies are from the Fermi level, and states are counted down to −17 eV. A shell may have gaps between its marks, so its centre is a mean and needn't be a level. Weight in a distant band can pull a mark far out, and the centre too.", "Densities of states are of both spins, and are converged to about 5%, except beside narrow peaks and in dips. Those at the Fermi level are averaged over about 0.1 eV, so beside a steep edge they take in its tail.", "The empty d shell of Rb isn't projected on, though those of Ca, Sr and Ba are. So the other atoms' figures take in part of that weight, and can read up to about a fifth higher than they would beside one of those three.", "The rest of the states lies in shells that aren't named, such as most elements' outer s, or in no orbital, as between the atoms. Most metals' empty p shells aren't projected on, so their neighbours' counts and shares take in part of that weight.", "These states are calculated without spin–orbit coupling, which would split I 5p, In 5p and Rb 4p."], "caution": "The crystal's structure or ground state is in some doubt; see the notes after the results.", "values": {"filled_shells": {"Rb 4p": {"electrons_per_atom": 6.0, "centre_eV": -11.32, "lower_mark_eV": -11.4, "upper_mark_eV": -11.2}, "In 5s": {"electrons_per_atom": 1.1, "centre_eV": -7.25, "lower_mark_eV": -13.6, "upper_mark_eV": -5.8}, "In 5p": {"electrons_per_atom": 1.7, "centre_eV": null, "lower_mark_eV": null, "upper_mark_eV": -3.1}, "I 5p": {"electrons_per_atom": 5.3, "centre_eV": -2.7, "lower_mark_eV": -4.4, "upper_mark_eV": -1.6}}, "states_at_the_fermi_level_per_eV_per_atom": 0.056, "mean_states_per_eV_per_atom_in_ranges_from_the_fermi_level": {"−1.5 to 0 eV": 0.17, "−0.3 to 0 eV": 0.057, "0 to 0.3 eV": 0.059, "0 to 1.5 eV": 0.21}, "shares_at_the_fermi_level_percent": {"I 5p": 96, "the rest": 4}, "states_at_the_fermi_level_per_eV_per_atom_of_its_element": {"In 5s": 0.001, "In 5p": 0.0, "I 5p": 0.081}}, "structure": {"cell": {"a": 6.6, "b": 7.548, "c": 8.073, "alpha": 95.16, "beta": 90.14, "gamma": 64.21}, "sites": [["Rb", "1a", 0, 0, 0], ["Na", "1a", 0.3304, 0.3835, 0.6197], ["In", "1a", 0.7124, 0.7693, 0.4477], ["I", "1a", 0.0082, 0.4963, 0.9666], ["I", "1a", 0.1257, 0.7799, 0.4555], ["I", "1a", 0.4778, 0.0468, 0.2373], ["I", "1a", 0.5147, -0.028, 0.7495], ["I", "1a", 0.5079, 0.4983, 0.9667], ["I", "1a", 0.8119, 0.3793, 0.4481]], "relaxed_in": "r²SCAN+rVV10", "starting_structure": "a calculated one from the Alexandria database"}, "ground_state": {"method": "r²SCAN+rVV10", "program": "our DFT code", "energy_above_hull_meV_per_atom": 38, "magnetic_order": "none"}, "notes_on_the_results": {"notes": ["Part of In 5p lies far down, among the s bands, which pull its lower mark down to −13.2 eV, and can pull its centre too, which comes out at −6.40 eV, so neither is given as a value.", "Within 1.5 eV of the Fermi level the density of states, per eV and atom and averaged over about 0.1 eV, is highest (1.21) at the lower end of that range. Within 1.5 eV of the Fermi level it is lowest (0.054) at −0.60 eV.", "The remaining notes are on the crystal's structure and ground state.", "The crystal's relaxation moved far from the starting structure.", "In our runs, under 1% of the halogen-rich crystals that began from a measured structure were metals without moments. So the real crystal may distort, split its valences or take moments, and have a gap, though HSE06 seldom opened one in such a metal's own structure."]}, "run_times": {"this_property": ["Our DFT code, r²SCAN+rVV10 single point with density of states (9 atoms, 180 k-points, 880-point k-mesh for the density of states): 4.1 min on 16 vCPUs (Intel Xeon)."]}}